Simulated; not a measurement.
{"material": "amorphous SiO₂/largely crystalline HfO₂ with an oxide layer of 50% Mg and 50% Sm", "family": "dipole layers between amorphous silica and largely crystalline hafnia", "design": {"dopant": "Mg", "codopant": "Sm", "share": 50}, "added_cations_1e14_per_cm2": {"Mg": 3.63, "Sm": 3.63}, "method": "Learned potentials made this structure. NEP89 quenched the two films, and PET-MAD relaxed them, and then, with every mass set to 25 u, melted the middle of the stack at 5000 K, held it at 3200 K for 4.5 ps, cooled it to 1400 K in 9 ps and then to 100 K, and relaxed it. r²SCAN in our DFT code at 500 eV (PAW, Γ point, dipole correction) then relaxed it for up to 12 steps, towards 0.12 eV/Å. Atoms tagged 0 stayed where the potentials put them, and those tagged 2 moved as one body. The undoped stacks' and crystalline oxides' values were calculated beforehand in our DFT code, with the same PAW files. A threshold shift is the vacuum step of a blank, which is the same stack with a layer of HfO₂, less this stack's. The learned potential is poor for open 4f shells, so it melted Y in place of Sm, and only the DFT relaxation tells the two apart. There Sm is trivalent, with its 4f electrons held in the core, so their levels are left out of the gap.", "check_against_measurements": "This method missed its check: for six elements, differences between mean shifts were 0.32 V off, where 0.25 was allowed and predicting no change gives 0.44. That supports a large change's direction, and not its size. The other quantities are unchecked. No measured shift was compared for Sm.", "limits": "There is no silicon channel, gate metal or fixed charge, and the layer was put at the interface by hand. The potentials have no explicit long-range electrostatics. PET-MAD's energies favour large dipoles more than r²SCAN's do, so it probably exaggerates differences between layers. The slab's free faces can set its gap. The melt's height is fixed by an assumed volume for each oxide, which the added thickness mostly repeats.", "note": "This is one small glass. Its step scatters from glass to glass by 0.6 to 1.2 V, depending on the layer, so only the mean of many is a prediction. A state's shares are as our DFT code divides it among the atoms, and another division would give other shares.", "caution": "Some of these results are doubtful; see the notes after them.", "zero_of_the_shifts": "The blank only adds HfO₂ to HfO₂, which should shift nothing, yet its vacuum step lies 0.26 ± 0.05 V from that of the stack with no layer, for an unknown cause. So the zero of these shifts is unsure by about that much, and those from the blank were mostly more negative than the measured ones.", "threshold_shift_of_all_cells_V": {"mean": -0.436, "standard_error": 0.072, "cells": 128, "mean_from_the_stack_with_no_layer": -0.172}, "r2SCAN": {"vacuum_step_hafnia_less_silica_eV": 0.173, "slab_gap_eV": 3.705, "highest_filled_state_shares": {"Si": 0.0, "O": 0.95, "Hf": 0.05, "Sm": 0.0, "Mg": 0.0}, "lowest_empty_state_shares": {"Si": 0.24, "O": 0.66, "Hf": 0.05, "Sm": 0.04, "Mg": 0.02}, "threshold_shift_V": -1.135, "largest_force_left_eV_per_angstrom": 0.065, "dopants": {"Mg": {"effective_coordination_number": 4.06, "oxygen_bond_angstrom": 1.994, "share_of_its_oxygens_on_Si": 0.6, "share_of_its_oxygens_on_Hf": 0.47}, "Sm": {"effective_coordination_number": 5.59, "oxygen_bond_angstrom": 2.357, "share_of_its_oxygens_on_Si": 0.42, "share_of_its_oxygens_on_Hf": 0.71}}, "Si_O_Si_bridges": 41, "oxygens_on_one_Si": 14, "O_O_bonds": 0}, "structure_from_the_learned_potentials": {"cell_angstrom": [10.5, 10.5, 28.0], "elements": "Si O Si O O Si Si O Si O O O O Si O Si O O O O Si O Si O O Si Si Si O O O O Si O O Si O O O Si O O O Si O Si O O O O O O O Si Si O O O O O O O Si Si Si O Si O O Si O O Hf Hf Hf Hf Hf O O O Hf Hf O Hf Hf O O O O O O Hf O O O O O O Hf Hf O Hf O O O O O O Hf O O O Hf O Hf O Hf Hf O O O O O Hf O Hf O O O O O Hf Hf O Hf Hf O O O O O O O O Sm Sm O O Sm Mg Mg Mg O Sm O O O O O O O Mg", "tags": "111100101001000000000101111000010101001010100010101100110001111111110011222122222111221121121212111112121112121222121121221212121221122121112122111111111111111111", "positions_angstrom": [[7.689, 4.981, 8.792], [4.671, 1.845, 12.323], [9.5, 0.668, 10.973], [2.55, 10.278, 14.431], [0.617, 8.298, 5.504], [5.634, 7.336, 8.184], [5.007, 5.824, 13.094], [6.863, 6.361, 8.634], [1.32, 9.313, 14.838], [8.092, 10.269, 7.58], [0.619, 5.64, 5.639], [4.754, 8.146, 9.386], [3.835, 1.949, 5.013], [0.667, 4.243, 6.469], [4.625, 6.351, 7.358], [8.202, 0.136, 5.985], [4.425, 3.103, 7.255], [7.179, 9.641, 5.174], [0.771, 4.534, 8.068], [8.822, 2.155, 8.214], [4.677, 1.736, 8.093], [7.414, 3.861, 9.963], [8.435, 2.931, 6.847], [2.142, 8.957, 9.48], [5.655, 4.948, 14.335], [2.887, 4.416, 11.257], [3.727, 1.556, 11.047], [1.352, 7.004, 6.1], [7.817, 1.752, 5.863], [5.42, 7.312, 5.012], [9.778, 3.491, 6.147], [9.918, 8.389, 9.401], [3.579, 0.453, 5.656], [7.158, 2.256, 12.074], [2.006, 3.444, 6.037], [3.528, 8.835, 10.271], [9.753, 10.49, 5.505], [1.272, 7.04, 7.733], [3.326, 7.99, 11.612], [5.799, 8.831, 5.578], [4.061, 1.966, 9.546], [2.869, 7.014, 5.551], [9.457, 10.426, 12.342], [7.788, 0.97, 8.628], [6.238, 1.427, 8.417], [0.658, 9.84, 6.001], [9.055, 5.742, 9.295], [2.009, 0.063, 5.447], [0.766, 6.388, 10.206], [0.725, 9.852, 7.61], [8.104, 0.494, 10.118], [6.087, 10.474, 13.424], [3.978, 0.544, 7.234], [3.627, 3.347, 5.859], [9.739, 6.965, 10.178], [0.282, 0.265, 10.037], [5.976, 8.555, 7.171], [4.214, 4.76, 5.26], [7.401, 4.099, 7.37], [1.746, 4.953, 12.297], [9.259, 7.253, 11.68], [2.599, 2.757, 11.342], [8.155, 3.261, 11.291], [1.467, 5.764, 8.889], [6.094, 1.544, 13.03], [4.338, 4.896, 11.887], [0.628, 9.45, 9.145], [8.712, 4.425, 12.201], [4.566, 9.791, 5.096], [4.319, 6.324, 5.756], [3.739, 10.382, 11.007], [2.738, 5.043, 9.718], [6.889, 4.235, 21.456], [9.476, 2.482, 22.555], [4.226, 9.484, 22.547], [2.591, 1.79, 15.838], [9.478, 9.482, 22.552], [8.329, 0.735, 22.98], [5.48, 5.983, 20.972], [2.758, 5.984, 21.167], [1.642, 4.235, 21.459], [7.079, 5.98, 18.421], [0.633, 2.069, 14.668], [7.723, 2.526, 18.462], [9.475, 5.981, 22.554], [5.52, 4.238, 22.931], [9.092, 5.111, 18.475], [2.907, 2.287, 17.791], [0.269, 7.737, 22.921], [6.926, 7.852, 19.341], [9.587, 1.632, 18.353], [1.642, 7.735, 21.451], [0.032, 6.358, 16.836], [8.328, 4.235, 22.983], [1.413, 8.604, 16.32], [0.269, 4.23, 22.929], [7.93, 7.625, 17.092], [5.973, 9.743, 17.619], [9.692, 8.069, 16.194], [9.853, 1.252, 16.165], [3.439, 9.454, 18.307], [6.891, 7.73, 21.453], [1.12, 0.696, 16.96], [2.755, 2.487, 21.171], [1.658, 0.643, 19.413], [9.815, 9.146, 17.987], [5.416, 6.532, 17.464], [0.231, 2.477, 20.973], [0.999, 2.394, 18.647], [8.01, 5.981, 21.161], [6.86, 4.161, 19.302], [5.476, 2.493, 20.971], [6.892, 0.735, 21.453], [2.755, 9.485, 21.159], [7.836, 9.493, 18.429], [5.518, 0.736, 22.92], [6.128, 0.065, 15.713], [1.473, 9.442, 18.303], [8.329, 7.728, 22.98], [1.059, 8.176, 13.684], [8.004, 2.486, 21.166], [3.079, 7.738, 22.978], [0.445, 3.369, 16.907], [4.226, 2.486, 22.557], [1.416, 7.611, 19.23], [1.64, 0.734, 21.453], [8.09, 0.031, 16.439], [3.079, 0.733, 22.978], [6.334, 6.732, 12.837], [0.228, 9.486, 20.967], [5.52, 7.735, 22.924], [0.413, 5.903, 18.857], [9.422, 4.564, 16.336], [3.078, 4.238, 22.988], [4.227, 5.985, 22.557], [5.626, 3.548, 15.785], [5.478, 9.48, 20.964], [10.246, 9.872, 15.011], [1.451, 4.3, 19.304], [3.721, 3.368, 15.419], [0.234, 5.98, 20.974], [8.428, 2.752, 16.412], [0.269, 0.73, 22.927], [8.002, 9.482, 21.171], [4.262, 9.066, 13.376], [4.495, 0.906, 18.492], [5.454, 8.786, 15.178], [8.604, 7.566, 14.499], [0.179, 3.545, 13.084], [4.909, 8.211, 18.32], [8.327, 6.144, 13.009], [9.618, 8.706, 13.095], [7.255, 4.999, 16.507], [6.497, 6.93, 15.408], [9.749, 4.904, 14.45], [9.562, 2.345, 11.181], [3.873, 6.798, 13.759], [6.003, 2.315, 17.408], [4.309, 0.764, 16.143], [6.284, 2.098, 14.568], [7.132, 0.77, 19.298], [2.127, 6.848, 12.738]]}, "structure_after_r2SCAN": {"cell_angstrom": [10.5, 10.5, 28.0], "elements": "Si O Si O O Si Si O Si O O O O Si O Si O O O O Si O Si O O Si Si Si O O O O Si O O Si O O O Si O O O Si O Si O O O O O O O Si Si O O O O O O O Si Si Si O Si O O Si O O Hf Hf Hf Hf Hf O O O Hf Hf O Hf Hf O O O O O O Hf O O O O O O Hf Hf O Hf O O O O O O Hf O O O Hf O Hf O Hf Hf O O O O O Hf O Hf O O O O O Hf Hf O Hf Hf O O O O O O O O Sm Sm O O Sm Mg Mg Mg O Sm O O O O O O O Mg", "tags": "111100101001000000000101111000010101001010100010101100110001111111110011222122222111221121121212111112121112121222121121221212121221122121112122111111111111111111", "positions_angstrom": [[7.671, 4.971, 8.79], [4.61, 1.746, 12.321], [9.457, 0.606, 10.95], [2.409, 10.226, 14.373], [0.617, 8.298, 5.504], [5.634, 7.336, 8.184], [5.03, 5.662, 12.996], [6.863, 6.361, 8.634], [1.243, 9.192, 14.777], [8.092, 10.269, 7.58], [0.619, 5.64, 5.639], [4.751, 8.147, 9.359], [3.835, 1.949, 5.013], [0.667, 4.243, 6.469], [4.625, 6.351, 7.358], [8.202, 0.136, 5.985], [4.425, 3.103, 7.255], [7.179, 9.641, 5.174], [0.771, 4.534, 8.068], [8.822, 2.155, 8.214], [4.677, 1.736, 8.093], [7.356, 3.847, 9.937], [8.435, 2.931, 6.847], [2.11, 8.905, 9.45], [5.572, 4.743, 14.25], [2.879, 4.356, 11.194], [3.689, 1.504, 11.023], [1.352, 7.004, 6.1], [7.817, 1.752, 5.863], [5.42, 7.312, 5.012], [9.778, 3.491, 6.147], [9.894, 8.349, 9.35], [3.579, 0.453, 5.656], [7.089, 2.259, 12.044], [2.006, 3.444, 6.037], [3.498, 8.792, 10.234], [9.753, 10.49, 5.505], [1.272, 7.04, 7.733], [3.306, 7.908, 11.538], [5.799, 8.831, 5.578], [4.065, 1.954, 9.543], [2.869, 7.014, 5.551], [9.431, 10.38, 12.325], [7.788, 0.97, 8.628], [6.238, 1.427, 8.417], [0.658, 9.84, 6.001], [9.054, 5.707, 9.257], [2.009, 0.063, 5.447], [0.75, 6.368, 10.194], [0.725, 9.852, 7.61], [8.064, 0.423, 10.098], [6.126, 10.407, 13.337], [3.978, 0.544, 7.234], [3.627, 3.347, 5.859], [9.719, 6.934, 10.149], [0.253, 0.219, 10.028], [5.976, 8.555, 7.171], [4.214, 4.76, 5.26], [7.401, 4.099, 7.37], [1.776, 4.913, 12.243], [9.216, 7.224, 11.63], [2.55, 2.697, 11.295], [8.112, 3.224, 11.249], [1.462, 5.762, 8.882], [6.066, 1.478, 13.0], [4.358, 4.768, 11.768], [0.606, 9.412, 9.132], [8.749, 4.38, 12.1], [4.566, 9.791, 5.096], [4.319, 6.324, 5.756], [3.68, 10.341, 10.945], [2.729, 5.018, 9.673], [6.857, 3.995, 21.352], [9.445, 2.241, 22.451], [4.194, 9.244, 22.443], [2.518, 1.634, 15.78], [9.447, 9.241, 22.448], [8.298, 0.495, 22.876], [5.448, 5.742, 20.868], [2.727, 5.744, 21.063], [1.611, 3.994, 21.355], [7.026, 5.747, 18.346], [0.57, 1.891, 14.636], [7.661, 2.256, 18.351], [9.444, 5.74, 22.45], [5.488, 3.997, 22.827], [9.047, 4.972, 18.386], [2.846, 2.159, 17.716], [0.238, 7.496, 22.817], [6.871, 7.615, 19.246], [9.544, 1.427, 18.301], [1.611, 7.495, 21.347], [0.03, 6.139, 16.739], [8.297, 3.994, 22.879], [1.371, 8.43, 16.224], [0.238, 3.99, 22.824], [7.919, 7.381, 17.028], [5.917, 9.522, 17.55], [9.677, 7.836, 16.133], [9.805, 1.051, 16.123], [3.373, 9.167, 18.196], [6.86, 7.489, 21.348], [1.077, 0.512, 16.917], [2.724, 2.246, 21.067], [1.734, 0.435, 19.309], [9.772, 8.953, 17.892], [5.353, 6.29, 17.383], [0.2, 2.236, 20.869], [0.954, 2.185, 18.583], [7.978, 5.74, 21.057], [6.83, 3.898, 19.185], [5.445, 2.252, 20.867], [6.861, 0.494, 21.349], [2.724, 9.245, 21.055], [7.778, 9.264, 18.347], [5.487, 0.496, 22.816], [6.078, 0.01, 15.73], [1.422, 9.228, 18.227], [8.298, 7.487, 22.876], [1.049, 8.085, 13.588], [7.973, 2.246, 21.062], [3.048, 7.498, 22.874], [0.373, 3.179, 16.867], [4.195, 2.246, 22.453], [1.364, 7.387, 19.14], [1.608, 0.494, 21.349], [8.035, -0.132, 16.428], [3.047, 0.493, 22.874], [6.392, 6.492, 12.73], [0.196, 9.245, 20.863], [5.488, 7.495, 22.82], [0.398, 5.679, 18.761], [9.347, 4.366, 16.288], [3.047, 3.998, 22.884], [4.196, 5.745, 22.453], [5.514, 3.426, 15.762], [5.447, 9.24, 20.86], [10.167, 9.702, 14.951], [1.422, 4.081, 19.221], [3.628, 3.216, 15.334], [0.203, 5.74, 20.87], [8.393, 2.539, 16.338], [0.238, 0.489, 22.823], [7.97, 9.242, 21.066], [4.188, 9.081, 13.35], [4.356, 0.696, 18.556], [5.453, 8.726, 15.11], [8.605, 7.436, 14.424], [0.205, 3.404, 13.026], [4.869, 7.974, 18.236], [8.36, 6.044, 12.958], [9.561, 8.647, 13.074], [7.192, 4.769, 16.445], [6.427, 6.789, 15.307], [9.672, 4.753, 14.412], [9.491, 2.274, 11.103], [3.94, 6.688, 13.661], [5.964, 1.999, 17.253], [4.19, 0.564, 16.053], [6.207, 2.009, 14.538], [7.082, 0.529, 19.218], [2.163, 6.772, 12.701]]}, "notes_on_the_results": {"known_limit": "Where our DFT code holds a lanthanide's 4f shell in the core, it uses pslibrary's PAW files with an added f projector. That projector was set by agreement with VASP, so a repeat in VASP isn't wholly independent. "}, "run_times": ["melt and quench of 2 cells with the learned potential PET-MAD, 64 runs (162 atoms): 2,073 to 5,385 s each on 4 vCPUs (AMD EPYC, Intel Xeon).", "r²SCAN relaxation in our DFT code, 128 runs (162 atoms): 126 to 837 s each on 16 vCPUs (AMD EPYC, Intel Xeon).", "HSE06 single point in our DFT code, 4 runs (162 atoms): 454 to 574 s each on 16 vCPUs (AMD EPYC)."]}